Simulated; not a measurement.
{"subject": "Segregation of S in place of Si to the coincidence interface of tetragonal WSi2(110) with Ti-terminated TiN(111)", "series": ["Guests in place of Si at the coincidence interface of tetragonal WSi2(110) with Ti-terminated TiN(111), in which the guest changes", "S in place of Si at the interfaces of WSi2 (C11b), in which the other material or the faces that meet changes"], "method": "Plane-wave PAW r²SCAN, at a cutoff of 510 eV, with no spin–orbit coupling, zero-point energy or entropy. The periodic cell has 135 sites and one guest for every 0.71 nm² of the interface, 9.0 Å from its images. Its size is fixed, and its second interface, whose atoms are held, is 13.6 Å away across the WSi2. The learned potential PET-MAD proposed forms at the interface from 63 starts. r²SCAN relaxed 6 of those forms, mostly the likeliest to be lowest. The perfect crystal, in a cell of 81 sites, was searched likewise. Throughout, the perfect crystal included, the guest replaces one Si atom. It may prefer another sort of site, which isn't compared here. A guest beside a vacancy wasn't tried, and a large one may lie lower there. Nor was it tried on the sites of the TiN or inside that, where it may lie lower. Relaxations ran to 0.015 eV/Å, looser than the program's default, on 6 k-points with a Gaussian smearing of 0.25 eV. Each energy is a single point on 35 k-points, at a smearing of 0.15 eV, with a search for lower electronic states, extrapolated to no smearing. In those the program solves a few k-points and interpolates to the rest, which isn't its default, and the search's trials take a coarser mesh. The other cells' meshes are about as dense. The other methods are such single points on r²SCAN's lowest structures, scaled to their own volume of WSi2: PBEsol (480 eV, lengths × 0.9988) and RPBE (480 eV, lengths × 1.011). Neighbours are an element's atoms up to 1.25 times as far as its nearest. A segregation energy is a form's energy less that of the guest's lowest form in the perfect crystal, so a negative one means that the interface binds it. The perfect crystal's lowest form was also relaxed in r²SCAN in a cell of 432 sites. That changes its lowest energy by -0.09 eV in r²SCAN, +0.00 eV in PBEsol and +0.02 eV in RPBE, and the segregation energies count from there. Whether the guest would dissolve or precipitate isn't tested.", "known_errors": "In our tests on 6 cases at interfaces, twice the area moved the lowest segregation energy by 0.04 eV on average (8% of the mean size, and at most 0.11 eV), and the change in the work of separation by 0.07 eV on average (8% of the mean size, and at most 0.18 eV). Harder searches on other potentials found a form over 0.05 eV lower, in the bulk or at the interface, in none of 20 random cases, and on the faces in 4 of 20. None of those tests had a compound wire or SiO2. In MoSi2 and WSi2 a defect's energy can converge slowly with the cell's size. So a weak binding's sign may differ at a lower coverage. ", "lab_check": "Too few measurements could be compared to pass or fail our segregation energies at interfaces. Against the only one, a loosely measured enthalpy at Al's interface with Al₂O₃, r²SCAN bound the guest too weakly, by 57% of the measured size.", "clean_interface": {"method": "r²SCAN", "surface_cells_of_wire_and_partner": [4, 9], "angle_between_their_shortest_lattice_vectors_deg": 0.2, "wire_strain_percent": 0, "partner_principal_strains_percent": [1.2, 0.4], "wire_thickness_A": 13.6, "partner_thickness_A": 9.6, "wire_atoms_in_a_full_layer": 12, "wire_atoms_added_at_the_interface": 0, "wires_outer_layers": [{"atoms": 12, "spacing_from_the_partners_first_layer_A": 2.34}], "pairs_across_the_interface": {"Si-N": {"shortest_A": 3.49}, "Si-Ti": {"shortest_A": 2.46, "within_3.25_A": {"pairs_per_nm2": 19.7, "mean_A": 2.66}}, "W-N": {"shortest_A": 3.62}, "W-Ti": {"shortest_A": 2.55, "within_3.86_A": {"pairs_per_nm2": 26.8, "mean_A": 3.32}}}, "work_of_separation_J_m2": 4.49, "work_of_parting_one_layer_within_the_wire_J_m2": 4.3, "found_by": "learned potentials' searches over translations and the number of the wire's formula units, with the lowest forms relaxed in r²SCAN. The orientation and termination were chosen, and the interface was kept sharp."}, "in_the_perfect_crystal": [{"form": "in place of Si", "r²SCAN": {"site_without_the_guest": {"neighbours": "9 Si at a mean 2.88 Å and 5 W at a mean 2.61 Å", "Voronoi_volume_A3": 13.4}, "guest_to_neighbours_A": {"W": [2.57, 2.57, 2.57, 2.57, 2.61], "Si": [2.63, 2.7, 2.7, 2.7, 2.7, 3.22, 3.22, 3.22, 3.22]}, "guest_Voronoi_volume_A3": 13.7, "largest_move_of_the_host_A": 0.08, "guest_Bader_charge_e": -0.9, "guest_Hirshfeld_moment_muB": 0.0}, "PBEsol": {"guest_Hirshfeld_moment_muB": 0.0}, "RPBE": {"guest_Hirshfeld_moment_muB": 0.0}}], "at_the_interface": [{"form": "in place of Si, 1.4 Å from the plane", "such_places_per_nm2": 1.41, "r²SCAN": {"site_without_the_guest": {"neighbours": "1 Ti at a mean 2.47 Å, 6 Si at a mean 2.73 Å and 4 W at a mean 2.57 Å", "Voronoi_volume_A3": 13.2}, "guest_to_neighbours_A": {"Ti": [2.37], "W": [2.48, 2.54, 2.59, 2.59], "Si": [2.61, 2.66, 2.66, 2.7, 3.14, 3.14]}, "guest_Voronoi_volume_A3": 13.4, "largest_move_of_the_host_A": 0.1, "guest_Bader_charge_e": -1.08, "guest_Hirshfeld_moment_muB": 0.0, "segregation_energy_eV": -1.59}, "PBEsol": {"guest_Hirshfeld_moment_muB": 0.0}, "RPBE": {"guest_Hirshfeld_moment_muB": 0.0}}, {"form": "in place of Si, 1.4 Å from the plane (the tightest site)", "such_places_per_nm2": 1.41, "r²SCAN": {"site_without_the_guest": {"neighbours": "1 Ti at a mean 2.46 Å, 4 W at a mean 2.58 Å and 6 Si at a mean 2.71 Å", "Voronoi_volume_A3": 13.0}, "guest_to_neighbours_A": {"Ti": [2.37], "W": [2.46, 2.56, 2.61, 2.61], "Si": [2.6, 2.64, 2.64, 2.67, 3.14, 3.14]}, "guest_Voronoi_volume_A3": 13.3, "largest_move_of_the_host_A": 0.1, "guest_Bader_charge_e": -1.09, "guest_Hirshfeld_moment_muB": 0.0, "segregation_energy_eV": -1.43}}, {"form": "in place of Si, 1.1 Å from the plane", "such_places_per_nm2": 2.82, "r²SCAN": {"site_without_the_guest": {"neighbours": "4 W at a mean 2.62 Å, 4 Si at a mean 2.64 Å, 2 Ti at a mean 2.71 Å and 3 N at a mean 3.94 Å", "Voronoi_volume_A3": 14.2}, "guest_to_neighbours_A": {"Ti": [2.5, 2.51], "W": [2.55, 2.56, 2.56, 3.01], "Si": [2.68, 2.72, 2.75, 2.93], "N": [3.26, 3.99, 4.01]}, "guest_Voronoi_volume_A3": 14.4, "largest_move_of_the_host_A": 0.18, "guest_Bader_charge_e": -1.11, "guest_Hirshfeld_moment_muB": 0.0, "segregation_energy_eV": -0.94}}, {"form": "in place of Si, 1.1 Å from the plane", "such_places_per_nm2": 2.82, "r²SCAN": {"site_without_the_guest": {"neighbours": "4 Si at a mean 2.63 Å, 4 W at a mean 2.64 Å and 3 Ti at a mean 2.90 Å", "Voronoi_volume_A3": 14.2}, "guest_off_that_site_A": 0.31, "guest_to_neighbours_A": {"Ti": [2.46, 2.48], "W": [2.54, 2.59, 2.72, 3.13], "Si": [2.65, 2.74, 2.74, 3.0], "N": [3.24, 3.8, 3.81]}, "guest_Voronoi_volume_A3": 14.7, "largest_move_of_the_host_A": 0.13, "guest_Bader_charge_e": -1.13, "guest_Hirshfeld_moment_muB": 0.0, "segregation_energy_eV": -0.94}}, {"form": "in place of Si, 1.1 Å from the plane (the roomiest site)", "such_places_per_nm2": 1.41, "r²SCAN": {"site_without_the_guest": {"neighbours": "4 W at a mean 2.63 Å, 6 Si at a mean 2.85 Å, 3 Ti at a mean 2.92 Å and 3 N at a mean 3.95 Å", "Voronoi_volume_A3": 14.3}, "guest_off_that_site_A": 0.46, "guest_to_neighbours_A": {"Ti": [2.48, 2.49, 3.09], "W": [2.58, 2.66, 2.66, 3.22], "Si": [2.69, 2.69, 2.85, 2.99], "N": [3.23, 3.74, 3.74]}, "guest_Voronoi_volume_A3": 14.9, "largest_move_of_the_host_A": 0.16, "guest_Bader_charge_e": -1.12, "guest_Hirshfeld_moment_muB": 0.0, "segregation_energy_eV": -0.93}}, {"form": "in place of Si, 1.1 Å from the plane", "such_places_per_nm2": 1.41, "r²SCAN": {"site_without_the_guest": {"neighbours": "4 Si at a mean 2.66 Å, 4 W at a mean 2.63 Å, 3 Ti at a mean 2.89 Å and 3 N at a mean 3.89 Å", "Voronoi_volume_A3": 14.3}, "guest_off_that_site_A": 0.39, "guest_to_neighbours_A": {"Ti": [2.48, 2.48], "W": [2.62, 2.62, 2.65, 3.17], "Si": [2.7, 2.7, 2.78, 3.0], "N": [3.19, 3.9, 3.9]}, "guest_Voronoi_volume_A3": 14.8, "largest_move_of_the_host_A": 0.14, "guest_Bader_charge_e": -1.1, "guest_Hirshfeld_moment_muB": 0.0, "segregation_energy_eV": -0.87}}], "lowest_form": {"segregation_energy_eV": {"r²SCAN": -1.59, "PBEsol": -1.53, "RPBE": -1.48}, "agreement": "The methods agree on the sign. In r²SCAN, PBEsol and RPBE the interface binds the guest. They span 0.11 eV, or 7% of the largest."}, "cohesion": {"method": "The cell is parted between its two materials by 13 Å of vacuum, with a dipole correction, and relaxed. The change in the work of separation is the guest's energy on the faces less that in its lowest form at the interface (Rice and Wang's measure), so a positive one strengthens it and a negative one embrittles it. This is ideal brittle parting, with no plasticity, and it matters only as far as the guest gathers there. r²SCAN relaxed 2 of the potential's forms on the faces. The two materials stay joined at the cell's second interface.", "lab_check": "This sort missed its lab check, of the sign of a guest's effect on adhesion. With the guest in the lowest form that counted on either face, r²SCAN (in some cases r²SCAN+rVV10) had the right sign in 12 of 13 cases where it lowers a measured adhesion, and in 6 of 11 where it raises one (3 of 11 before we found values on oxides' faces unsound, and stopped counting them). With the guest kept on the wire's face those were 9 of 13 and 9 of 11. Most of the measurements are loose, and a bare face can be far more reactive than a real one.", "doubts": ["Some of these results are doubtful; see the notes after them."], "with_the_guest_on_the_face_of_the_wire": {"form": "1.4 Å beyond the outermost plane of the face of WSi2, with one Si site left empty 1.9 Å away", "r²SCAN": {"site_without_the_guest": {"neighbours": "4 Si at a mean 2.62 Å and 4 W at a mean 2.62 Å"}, "guest_off_that_site_A": 1.85, "guest_to_neighbours_A": {"Si": [2.13], "W": [2.66, 2.66]}, "largest_move_of_the_host_A": 0.21, "guest_Bader_charge_e": -1.17, "guest_Hirshfeld_moment_muB": 0.0, "change_in_work_function_eV": 0.38, "segregation_energy_eV": -3.1}, "PBEsol": {"guest_Hirshfeld_moment_muB": 0.0}, "RPBE": {"guest_Hirshfeld_moment_muB": 0.0}, "change_in_work_of_separation_eV_per_guest": {"r²SCAN": -1.5, "PBEsol": -0.89, "RPBE": -1.48}, "at_this_coverage": {"r²SCAN": {"J_m2": -0.34, "percent_of_the_clean_work": -7.6}}, "agreement": "The methods agree on the sign. In r²SCAN, PBEsol and RPBE it lowers the work of this parting, which isn't the easiest. They span 0.61 eV, or 41% of the largest."}, "with_the_guest_on_the_face_of_the_other_material": {"form": "1.7 Å beyond the outermost plane of the face of TiN, with one Si site left empty on the other face", "r²SCAN": {"site_without_the_guest": {"neighbours": "4 Si at a mean 2.62 Å and 4 W at a mean 2.62 Å"}, "guest_to_neighbours_A": {"Ti": [2.43, 2.43, 2.43], "N": [3.31, 3.32, 3.32]}, "largest_move_of_the_host_A": 0.07, "guest_Bader_charge_e": -1.21, "guest_Hirshfeld_moment_muB": 0.1, "change_in_work_function_eV": 0.17, "segregation_energy_eV": -4.64}, "PBEsol": {"guest_Hirshfeld_moment_muB": 0.04}, "RPBE": {"guest_Hirshfeld_moment_muB": 0.07}, "change_in_work_of_separation_eV_per_guest": {"r²SCAN": -3.04, "PBEsol": -2.3, "RPBE": -2.93}, "at_this_coverage": {"r²SCAN": {"J_m2": -0.69, "percent_of_the_clean_work": -15.3}}, "agreement": "The methods agree on the sign. In r²SCAN, PBEsol and RPBE it lowers the work of separation of the interface. They span 0.74 eV, or 24% of the largest."}, "notes_on_the_results": {"doubts": ["In r²SCAN, PBEsol and RPBE, on the faces, the cell without the guest is magnetic, and the guest can change its moments.", "The clean WSi2 parts more easily within itself, so this isn't where the joint would break, and its own atoms may also gain by staying on the other face."]}}, "structure": {"about": "The lowest form at the interface, relaxed in r²SCAN, in Å, from the guest outwards. The interface is normal to z.", "cell": [[9.029, 0.0, 0.0], [4.46, 7.851, 0.0], [1.113, 0.648, 23.214]], "atoms": "S 0.00 0.00 0.00; Ti -0.06 -0.03 2.37; W -1.12 -0.65 -2.11; W 2.19 1.28 0.03; W 0.00 -2.59 0.06; W -2.25 1.28 0.06; Si 1.14 0.66 -2.26; Si -0.02 2.65 0.20; Si 2.30 -1.32 0.20; Si -2.32 -1.35 0.20; Si 1.14 -1.99 -2.15; Si -1.16 1.97 -2.15; Ti 2.99 -0.03 2.47; Ti 1.45 2.62 2.47; Ti 1.53 -2.62 2.45; Ti -1.53 -2.63 2.44; Ti -1.53 2.63 2.45; Ti -3.04 -0.03 2.44; N 1.48 -0.88 3.59; N -0.04 1.72 3.59; N -1.53 -0.89 3.60; W 3.38 -0.66 -2.15; W 1.09 3.26 -2.15; Si -1.12 -3.27 -2.14; Si -3.40 0.64 -2.14; Si -0.04 -0.02 -4.44; Si 3.34 1.95 -2.21; Si -3.40 -1.98 -2.10; Si 4.46 0.08 0.23; Si 2.27 3.84 0.23; N 2.98 1.74 3.58; N 0.00 -3.50 3.58; N -3.05 1.73 3.58; Ti 1.47 0.86 4.77; Ti -0.01 -1.76 4.76; Ti -1.53 0.86 4.76; W 0.00 -2.62 -4.42; W -2.28 1.30 -4.42; W 2.23 1.30 -4.44; Si 2.27 -1.31 -4.42; Si -0.02 2.62 -4.42; Si -2.26 -1.31 -4.43; Si 4.45 2.59 -0.11; W -4.52 -2.63 0.12; Ti 4.49 2.61 2.34; Ti -4.52 -2.62 2.68; N -2.99 -3.51 3.64; N -4.53 -0.86 3.64; Ti 2.98 -1.75 4.84; Ti -0.05 3.46 4.84; Ti -3.01 -1.75 4.84; N -0.03 -0.01 6.00; Si -2.26 -3.93 -4.42; Si -4.54 -0.02 -4.42; Ti 4.48 0.86 4.81; Ti 2.96 3.47 4.81; N 2.99 0.00 6.04; N 1.48 2.60 6.04; N 1.49 -2.64 6.04; N -1.57 2.61 6.04; N -1.50 -2.64 6.04; N -3.04 0.00 6.04; Si 1.11 0.65 -6.70; W -1.14 -0.66 -6.70; W -4.51 -2.62 -4.41; Si 4.49 2.62 -4.43; Si -5.63 -3.28 -2.10; W 5.62 3.27 -2.18; Si 1.11 -1.97 -6.71; Si -1.17 1.94 -6.71; Ti 1.50 -0.89 7.25; Ti -0.03 1.75 7.25; Ti -1.54 -0.90 7.25; W 3.38 -0.66 -6.69; W 1.09 3.26 -6.69; Si -1.11 -3.27 -6.71; Si -3.39 0.65 -6.71; Si 6.64 3.87 0.23; Si 3.35 1.95 -6.70; Si -3.39 -1.97 -6.69; N -6.04 -3.51 3.65; N 4.47 2.61 6.05; N -4.52 -2.63 6.09; Ti 2.97 1.73 7.29; Ti 0.00 -3.50 7.28; Ti -3.04 1.73 7.28; Ti 5.97 3.48 4.80; N 1.49 0.87 8.44; N -0.01 -1.78 8.44; N -1.55 0.87 8.44; Ti -3.01 -3.50 7.34; Ti -4.53 -0.89 7.34; Si -6.76 -3.93 -4.43; Si -0.02 -0.01 -9.03; N 3.00 -1.75 8.50; N -3.01 -1.75 8.50; N -0.05 3.47 8.50; W 2.22 1.29 -8.95; W 5.61 3.26 -6.68; Si -5.62 -3.27 -6.69; W 0.00 -2.62 -8.97; W -2.28 1.30 -8.97; Si 2.25 -1.31 -8.99; Si -0.03 2.61 -8.99; Si -2.26 -1.31 -9.03; Ti -0.03 -0.01 9.40; N 4.48 0.86 8.51; N 2.96 3.48 8.51; Si -2.25 -3.93 -8.99; Si -4.53 -0.01 -8.99; Ti 1.49 -2.62 9.61; Ti -1.54 2.59 9.61; Ti 2.96 -0.01 9.65; Ti 1.45 2.58 9.65; Ti -6.01 -3.50 7.32; Ti -1.50 -2.60 9.66; Ti -3.01 -0.01 9.66; Si 4.50 2.62 -8.92; W -4.50 -2.62 -8.95; N 5.97 3.47 8.50; Ti -4.50 -2.62 9.71; Ti 4.46 2.60 9.73; W -1.14 -0.66 -11.25; Si 1.17 0.68 -11.34; Si 1.13 -2.01 -11.32; Si -1.19 1.98 -11.32; Si 3.37 1.97 -11.02; W 3.37 -0.67 -11.20; W 1.08 3.27 -11.20; Si -1.09 -3.34 -11.35; Si -3.45 0.71 -11.35; Si -6.78 -3.94 -8.93; Si -3.42 -1.99 -11.32; Si -5.66 -3.29 -11.04; W 5.61 3.27 -11.17"}, "run_times": ["relaxations with the learned potential PET-MAD, which propose the guest's sites, 3 runs (81 to 135 atoms): 53 to 269 s each on 16 vCPUs (AMD EPYC).", "r²SCAN relaxation, 11 runs (81 to 135 atoms): 20 to 469 s each on 8 vCPUs (AMD EPYC, Intel Xeon).", "r²SCAN single point, with a search for lower electronic states, in the DFT code, 4 runs (81 atoms): 194 to 464 s each on 8 vCPUs (AMD EPYC).", "PBEsol stresses of the perfect crystal, for its lattice, in the DFT code (3 atoms): 22 s on 16 vCPUs (AMD EPYC).", "PBEsol single point, with a search for lower electronic states, in the DFT code, 4 runs (81 atoms): 87 to 263 s each on 8 vCPUs (AMD EPYC, Intel Xeon).", "RPBE stresses of the perfect crystal, for its lattice, in the DFT code (3 atoms): 25 s on 16 vCPUs (AMD EPYC).", "RPBE single point, with a search for lower electronic states, in the DFT code, 4 runs (81 atoms): 96 to 252 s each on 8 vCPUs (AMD EPYC).", "r²SCAN single point, with a search for lower electronic states, in the DFT code, 7 runs (135 atoms): 564 to 751 s each on 16 vCPUs (AMD EPYC, Intel Xeon).", "PBEsol single point, with a search for lower electronic states, in the DFT code, 4 runs (135 atoms): 33 to 54 s each on one H200.", "PBEsol single point, with a search for lower electronic states, in the DFT code (135 atoms): 356 s on 16 vCPUs (AMD EPYC).", "RPBE single point, with a search for lower electronic states, in the DFT code, 4 runs (135 atoms): 21 to 59 s each on one H200.", "RPBE single point, with a search for lower electronic states, in the DFT code (135 atoms): 429 s on 16 vCPUs (AMD EPYC).", "r²SCAN relaxation (135 atoms): 2,493 s on 16 vCPUs (AMD EPYC).", "r²SCAN relaxation, 3 runs (135 atoms): 26 to 55 s each on one H200.", "r²SCAN single point, with a search for lower electronic states, in the DFT code, 3 runs (135 atoms): 129 to 158 s each on one H200.", "r²SCAN relaxation (432 atoms): 15 s on one H100.", "r²SCAN single point, with a search for lower electronic states, in the DFT code, 2 runs (432 atoms): 42 to 51 s each on one H100.", "PBEsol single point, with a search for lower electronic states, in the DFT code, 2 runs (432 atoms): 29 to 30 s each on one H100.", "RPBE single point, with a search for lower electronic states, in the DFT code, 2 runs (432 atoms): 23 to 31 s each on one H100."]}